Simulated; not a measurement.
{"formula": "Ca2Pt2Ga", "space_group": "C2/c", "property": "plasma frequency and Fermi velocity", "method": {"name": "r²SCAN", "program": "The DFT code and BoltzTraP2 26.3.1", "known_error": "In our tests on 28 metals, its plasma frequencies missed the measured ones by 13% in the median and were mostly too high, most of all in the magnets Fe and FeSn, at 1.7 and 2.6 times the measured."}, "caution": "Some of these results are doubtful; see the notes after them.", "structure": {"cell": {"a": 9.816, "b": 5.656, "c": 7.786, "beta": 102.49}, "sites": [["Ca", "8f", 0.1499, 0.1365, 0.1496], ["Pt", "8f", 0.1303, 0.3658, 0.5031], ["Ga", "4e", 0, 0.6264, 0.25]], "relaxed_in": "r²SCAN", "starting_structure": "a calculated one from the Materials Project"}, "values": {"plasma_frequency_eV": null, "rms_fermi_velocity_1e5_m_per_s": null, "resistivity_times_mean_free_path_1e-16_ohm_m2": null}, "ground_state": {"method": "r²SCAN", "program": "dft", "energy_above_hull_meV_per_atom": 0, "magnetic_order": "none"}, "notes_on_the_results": {"notes": ["BoltzTraP2 interpolated the bands from 2076 irreducible k-points. The sums over the Fermi surface are at 300 K, without spin–orbit coupling. The plasma frequency is Drude's, unscreened. All electrons are taken to have one mean free path λ, which isn't calculated. Correlations that make electrons heavier are left out. The figures below failed a check, so they are only a guide, and aren't given as values.", "The plasma frequency is 3.17 eV along c, 2.01 normal to the bc plane and 1.89 along b, with a root mean square of 2.43. The root-mean-square velocity is 3.87 × 10⁵ m/s.", "The resistivity times λ is 26.3 × 10⁻¹⁶ Ω m² at 10° from c, 44.9 at 10° from the normal to the bc plane and 55.8 along b, with a harmonic mean of 38.4.", "These figures fail our check of the slopes at some points, where the interpolated ones are about 8% too shallow."]}, "run_times": {"this_property": ["r²SCAN single point with band energies, 8 runs (10 atoms, 200 k-points): from 11 s (bands at 93 k-points) to 41 s (bands at 1,038 k-points) on 16 vCPUs (AMD EPYC), summing to 2.9 min.", "BoltzTraP2, band interpolation and Boltzmann transport, 4 runs (10 atoms): from 3 s (5 bands, 93 irreducible k-points) to 18 s (6 bands, 2,076 irreducible k-points) on 4 vCPUs (Intel Xeon), summing to 29 s.", "Together these used 48 vCPU-minutes."]}}